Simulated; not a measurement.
{"formula": "Na3YPa2Se6", "space_group": "C2/m", "property": "magnetic ground state among collinear orders", "method": {"name": "r²SCAN+rVV10", "program": "dft", "known_error": "On compounds of Ce, Yb and the actinides in our tests, it told rightly whether a magnet has a net moment or is an antiferromagnet in 29 of 41, and gave moments to 30 of 43 that have no magnetic order. Its competing phases and elements may have used any of our builds. Put on one zero, their energies agreed within 0.13 meV per atom in nine of ten, but about one magnetic run in fifty ended in another state."}, "notes": ["The moments are spins alone, and a site's is that within a sphere whose radius is about 0.4 of its atom's shortest bond.", "The values with spin–orbit coupling rest on a further run, with no atom moved and the spins started along c. All the others leave it out.", "Few compounds of Pa have been made, so a missing competing phase is likelier than usual.", "A partly filled 5f shell has several states in r²SCAN, and a calculation can end in one that is up to 0.1 eV per atom above the lowest, with another gap and another ranking of the magnetic orders.", "The moments on protactinium are the spins alone, without the orbital moment, which opposes the spin and is usually as large or larger. The real moments on protactinium, and their order, may be quite different, or they may vanish.", "r²SCAN puts the filled 5f levels of protactinium too high and the empty ones too low, which can close a gap.", "The ground state's band edges weren't searched for again with spin–orbit coupling, so its gap with that may be too wide. The ground state's two gaps alone don't show whether spin–orbit coupling has inverted the bands.", "r²SCAN+rVV10 can give a metal moments that are too large, or that the real one lacks, and can choose the wrong order."], "caution": "Some of these results are doubtful; see the notes after them.", "structure": {"cell": {"a": 7.109, "b": 12.383, "c": 7.379, "beta": 108.89}, "sites": [["Na", "2a", 0, 0, 0], ["Na", "4g", 0, 0.3334, 0], ["Y", "2d", 0, 0.5, 0.5], ["Pa", "4h", 0, 0.1692, 0.5], ["Se", "4i", 0.2483, 0, 0.7372], ["Se", "8j", 0.2453, 0.3361, 0.7416]], "relaxed_in": "r²SCAN+rVV10", "starting_structure": "a calculated one from the Alexandria database"}, "values": {"magnetic_order": "antiferromagnetic", "kind_of_order_is_decided_in_this_method": true, "net_moment_μB_per_formula_unit": 0.0, "site_moments_μB": {"Y": [0.08, -0.08], "Pa": [1.35, -1.35]}, "with_spin_orbit": {"sizes_of_spin_moments_μB": {"Pa": 1.2}}, "without_it_on_the_same_k_points": {"sizes_of_spin_moments_μB": {"Pa": 1.31}}, "list_of_orders": [{"order": "the ground state's order (spins opposed in none of the Pa–Pa pairs at 4.08 Å, none at 4.19 Å and all at 7.36 Å)", "energy_meV_per_magnetic_atom": -7.5}, {"order": "parallel spins", "energy_meV_per_magnetic_atom": 0}, {"order": "spins opposed in none of the Pa–Pa pairs at 4.08 Å, all at 4.19 Å and all at 7.36 Å", "energy_meV_per_magnetic_atom": 33}, {"order": "spins opposed in none of the Pa–Pa pairs at 4.08 Å, all at 4.19 Å and none at 7.36 Å", "energy_meV_per_magnetic_atom": 35}, {"order": "spins opposed in all of the Pa–Pa pairs at 4.08 Å, none at 4.19 Å and none at 7.36 Å", "energy_meV_per_magnetic_atom": 94}]}, "ground_state": {"method": "r²SCAN+rVV10", "program": "dft", "energy_above_hull_meV_per_atom": 40}, "notes_on_the_results": {"notes": ["By their coarse meshes of k-points, the list's energies can be several meV off.", "Spins are parallel out to 7.14 Å, and opposed in all of the Pa–Pa pairs at 7.36 Å and in all at 7.38 Å. The spins form alternating (001) layers, 7.0 Å apart.", "This is the lowest state found from 14 collinear starts. The list's distances and energies, per Pa, are from rougher runs with fewer k-points, on the structure relaxed from parallel spins. With the full k-points, and relaxed only where that promised a gain, this state lies 7.8 meV per Pa below parallel spins. Relaxing this order promised next to no gain, so its structure is the one to which the parallel start relaxed. The list leaves out further states, from +42 up.", "The ground state's bands, in r²SCAN+rVV10, touch or overlap only slightly, and that functional can close a real gap."]}}